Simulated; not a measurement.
{"formula": "Sr3CuSb2O9", "space_group": "C2/m", "property": "Bader charges", "method": {"name": "r²SCAN+U (U = 3 eV on Cu), with Bader's analysis of the density", "program": "our DFT code", "known_error": "In our tests on over 100 crystals, our DFT code's and VASP's mean charges of an element differed by 0.01 e in the median, and by about 0.3 e at most, in perchlorates, where our DFT code's match a calculation with all the electrons."}, "notes": ["A Bader charge is not an oxidation state: in a salt it's usually smaller, and in an alloy it also counts how the atoms share the space.", "Our own script averages the atoms' charges, and gives any maximum of the density on a bond between two like atoms of a non-metal or metalloid to those atoms.", "The values leave out spin–orbit coupling.", "The remaining notes are on the crystal's structure and ground state.", "In our tests on ten oxides and oxychlorides of divalent Cu, the gap in r²SCAN with a U missed measured ones by 0.4 eV on average, and was from 1.0 too narrow to 0.4 too wide.", "r²SCAN+U can choose the wrong magnetic order, or give one to a crystal that really has none.", "With a U, an order of the d orbitals can distort a crystal far more than it really does."], "structure": {"cell": {"a": 9.707, "b": 5.688, "c": 6.965, "beta": 92.54}, "sites": [["Sr", "2a", 0, 0, 0], ["Sr", "4i", 0.3363, 0, 0.3459], ["Cu", "2c", 0, 0, 0.5], ["Sb", "4i", 0.3259, 0, 0.8267], ["O", "2b", 0, 0.5, 0], ["O", "4e", 0.25, 0.25, 0], ["O", "4i", 0.1458, 0, 0.6951], ["O", "8j", 0.1029, 0.2567, 0.3334]], "relaxed_in": "r²SCAN+U (U = 3 eV on Cu)", "starting_structure": "a calculated one from the Alexandria database"}, "values": {"mean_charges_e": {"Sr": 1.64, "Cu": 1.34, "Sb": 3.06, "O": -1.38}, "mean_basin_volumes_Å3": {"Sr": 16.2, "Cu": 8.4, "Sb": 8.6, "O": 13.1}}, "ground_state": {"method": "r²SCAN+U", "program": "our DFT code", "energy_above_hull_meV_per_atom": 43, "magnetic_order": "antiferromagnetic"}, "notes_on_the_results": {"notes": ["The remaining notes are on the crystal's structure and ground state.", "The crystal's relaxation began in space group P-3m1 with 15 atoms in the primitive cell, and didn't keep that symmetry."]}, "run_times": {"this_property": ["Our DFT code, r²SCAN+U single point with Bader charges (30 atoms, 120 k-points, spin-polarised): 72 s on 16 vCPUs (AMD EPYC)."]}}